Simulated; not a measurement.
{"material": "amorphous SiO₂/largely crystalline HfO₂ with an oxide layer of 75% Ba and 25% Ca", "family": "dipole layers between amorphous silica and largely crystalline hafnia", "design": {"dopant": "Ca", "codopant": "Ba", "share": 75}, "added_cations_1e14_per_cm2": {"Ba": 5.44, "Ca": 1.81}, "method": "Learned potentials made this structure. NEP89 quenched the two films, and PET-MAD relaxed them, and then, with every mass set to 25 u, melted the middle of the stack at 5000 K, held it at 3200 K for 4.5 ps, cooled it to 1400 K in 9 ps and then to 100 K, and relaxed it. r²SCAN at 500 eV (PAW, Γ point, dipole correction) then relaxed it for up to 12 steps, towards 0.12 eV/Å. Atoms tagged 0 stayed where the potentials put them, and those tagged 2 moved as one body. The undoped stacks' and crystalline oxides' values were calculated beforehand in the DFT code, with the same PAW files. A threshold shift is the vacuum step of a blank, which is the same stack with a layer of HfO₂, less this stack's.", "check_against_measurements": "This method missed its check: for six elements, differences between mean shifts were 0.32 V off, where 0.25 was allowed and predicting no change gives 0.44. That supports a large change's direction, and not its size. The other quantities are unchecked. No measured shift was compared for Ba. No measured shift was compared for Ca.", "limits": "There is no silicon channel, gate metal or fixed charge, and the layer was put at the interface by hand. The potentials have no explicit long-range electrostatics. PET-MAD's energies favour large dipoles more than r²SCAN's do, so it probably exaggerates differences between layers. The slab's free faces can set its gap. The melt's height is fixed by an assumed volume for each oxide, which the added thickness mostly repeats.", "note": "This is one small glass. Its step scatters from glass to glass by 0.6 to 1.2 V, depending on the layer, so only the mean of many is a prediction. A state's shares are as the DFT code divides it among the atoms, and another division would give other shares.", "zero_of_the_shifts": "The blank only adds HfO₂ to HfO₂, which should shift nothing, yet its vacuum step lies 0.26 ± 0.05 V from that of the stack with no layer, for an unknown cause. So the zero of these shifts is unsure by about that much, and those from the blank were mostly more negative than the measured ones.", "threshold_shift_of_all_cells_V": {"mean": -1.33, "standard_error": 0.085, "cells": 128, "mean_from_the_stack_with_no_layer": -1.065}, "r2SCAN": {"vacuum_step_hafnia_less_silica_eV": -0.787, "slab_gap_eV": 3.862, "highest_filled_state_shares": {"O": 0.93, "Si": 0.0, "Hf": 0.04, "Ba": 0.02, "Ca": 0.01}, "lowest_empty_state_shares": {"O": 0.54, "Si": 0.04, "Hf": 0.25, "Ba": 0.16, "Ca": 0.01}, "threshold_shift_V": -1.038, "largest_force_left_eV_per_angstrom": 0.104, "dopants": {"Ba": {"effective_coordination_number": 5.59, "oxygen_bond_angstrom": 2.757, "share_of_its_oxygens_on_Si": 0.5, "share_of_its_oxygens_on_Hf": 0.68}, "Ca": {"effective_coordination_number": 4.2, "oxygen_bond_angstrom": 2.29, "share_of_its_oxygens_on_Si": 0.56, "share_of_its_oxygens_on_Hf": 0.44}}, "Si_O_Si_bridges": 41, "oxygens_on_one_Si": 14, "O_O_bonds": 0}, "structure_from_the_learned_potentials": {"cell_angstrom": [10.5, 10.5, 29.0], "elements": "O Si O O O O O O Si Si O O O Si O O O Si O O Si O O O Si Si O Si Si Si Si O O O O O O Si Si O Si O Si O O O O O Si Si O O O Si O O O Si O O Si O Si O O Si Si O O O O O Hf O O O Hf O O O O O O O O O Hf O Hf O O O O O O O Hf O O O O O Hf O Hf O O O Hf O Hf Hf Hf O O O Hf O Hf Hf O O O Hf Hf O Hf O Hf O O Hf O O O Hf O Hf Hf Hf O Hf O O Ba O O O Ba Ca Ba O O Ca Ba O Ba Ba O O", "tags": "1100001100011111010100011011000110001000100101011100010010010101011010002121112222112222121221221112211112122222121211112112212221221111121221111111111111111111", "positions_angstrom": [[0.43, 4.65, 11.55], [0.813, 1.153, 9.112], [7.84, 9.416, 5.5], [8.157, 5.403, 7.289], [1.144, 0.239, 5.746], [3.814, 4.537, 5.487], [6.775, 9.005, 10.279], [6.671, 0.963, 9.595], [5.002, 1.686, 6.022], [2.759, 5.348, 6.45], [5.724, 2.92, 5.276], [3.824, 1.444, 11.506], [4.394, 10.056, 9.706], [3.291, 0.105, 10.763], [8.309, 3.899, 11.779], [2.686, 3.672, 10.906], [7.448, 3.324, 8.797], [9.36, 4.929, 11.184], [1.737, 1.59, 7.868], [3.037, 9.515, 11.957], [8.158, 5.497, 5.661], [0.932, 2.723, 5.548], [3.029, 6.828, 5.868], [9.353, 5.004, 9.565], [9.707, 7.87, 11.495], [9.995, 9.21, 8.552], [9.853, 8.542, 10.0], [1.181, 3.226, 11.305], [6.322, 9.556, 6.066], [4.019, 7.942, 6.484], [8.679, 4.283, 8.339], [5.1, 5.783, 9.883], [8.573, 8.818, 12.244], [1.177, 5.092, 6.348], [6.14, 9.698, 7.684], [0.122, 8.522, 5.504], [4.717, 7.726, 17.683], [4.744, 5.787, 8.346], [5.435, 4.437, 5.731], [9.903, 0.354, 8.602], [4.178, 3.032, 11.262], [5.652, 0.36, 5.405], [0.051, 3.935, 6.126], [4.837, 3.881, 12.434], [9.838, 3.474, 7.521], [5.095, 3.042, 9.914], [8.956, 8.503, 7.54], [1.831, 0.283, 10.053], [6.062, 7.763, 16.664], [6.156, 2.361, 8.924], [4.578, 7.365, 7.92], [5.369, 8.294, 5.652], [9.338, 4.465, 5.172], [6.883, 8.819, 11.947], [8.583, 6.984, 5.261], [2.973, 9.179, 6.393], [0.385, 2.39, 10.107], [1.333, 9.26, 6.35], [5.412, 1.902, 7.567], [1.057, 2.358, 12.64], [9.041, 8.372, 5.918], [6.115, 7.489, 12.347], [1.845, 1.586, 6.249], [6.519, 10.217, 12.692], [5.596, 4.886, 7.293], [2.288, 9.647, 13.437], [5.988, 9.991, 9.283], [3.397, 1.702, 5.839], [6.853, 6.363, 16.646], [3.217, 5.222, 8.032], [0.969, 8.95, 7.907], [6.674, 5.241, 5.032], [6.4, 7.7, 23.542], [2.592, 8.198, 14.104], [10.356, 5.962, 23.915], [9.266, 6.097, 20.098], [1.019, 1.452, 14.433], [3.724, 0.505, 17.965], [2.298, 9.458, 23.962], [5.103, 9.449, 23.911], [2.617, 4.202, 22.138], [10.397, 4.213, 21.952], [4.293, 5.986, 20.25], [3.717, 2.49, 20.35], [2.299, 5.952, 23.956], [7.872, 0.703, 22.151], [6.398, 0.701, 23.538], [7.544, 9.454, 23.968], [7.84, 2.783, 18.727], [10.403, 0.704, 21.955], [0.571, 0.343, 16.256], [10.348, 2.465, 23.906], [2.622, 0.703, 22.147], [0.831, 1.579, 18.519], [5.153, 7.694, 21.953], [7.875, 7.707, 22.157], [1.86, 10.375, 17.76], [6.975, 7.424, 19.115], [9.066, 9.448, 20.351], [5.146, 4.199, 21.946], [2.292, 2.457, 23.957], [3.826, 9.36, 20.325], [4.662, 0.699, 19.728], [8.825, 0.638, 18.28], [5.02, 4.076, 19.682], [10.405, 7.719, 21.962], [6.078, 2.165, 19.454], [7.869, 4.209, 22.145], [3.737, 5.952, 22.429], [7.54, 2.454, 23.957], [8.987, 5.957, 22.441], [1.149, 4.206, 23.535], [0.128, 7.577, 19.727], [5.152, 0.696, 21.95], [1.867, 8.577, 16.858], [5.102, 5.945, 23.907], [3.283, 7.615, 15.922], [9.473, 1.5, 14.661], [5.102, 7.809, 19.774], [9.744, 2.009, 16.648], [5.098, 2.452, 23.904], [0.734, 10.102, 13.433], [1.261, 6.307, 18.87], [1.155, 7.707, 23.545], [1.149, 0.706, 23.54], [3.991, 4.088, 18.098], [3.738, 9.453, 22.434], [7.544, 5.95, 23.966], [8.982, 2.458, 22.432], [5.199, 8.047, 15.295], [10.354, 9.465, 23.926], [3.733, 2.453, 22.427], [9.517, 3.841, 17.961], [6.899, 4.568, 18.811], [9.61, 6.088, 16.445], [8.466, 5.968, 18.06], [1.006, 9.571, 19.4], [6.395, 4.202, 23.534], [10.175, 0.634, 19.861], [8.991, 9.458, 22.446], [2.623, 7.705, 22.15], [7.849, 9.268, 18.683], [0.867, 2.954, 15.816], [7.679, 2.386, 16.768], [5.588, 0.142, 14.913], [0.608, 7.616, 12.161], [2.924, 0.376, 14.347], [6.145, 9.819, 19.512], [1.22, 3.939, 19.763], [6.433, 5.405, 11.601], [5.205, 4.369, 16.052], [9.141, 2.36, 20.314], [9.371, 7.962, 18.16], [1.006, 5.062, 16.733], [8.674, 1.264, 12.119], [8.868, 6.436, 11.544], [9.962, 8.404, 15.342], [2.934, 6.635, 11.747], [7.054, 9.066, 16.763], [2.954, 5.762, 15.738]]}, "structure_after_r2SCAN": {"cell_angstrom": [10.5, 10.5, 29.0], "elements": "O Si O O O O O O Si Si O O O Si O O O Si O O Si O O O Si Si O Si Si Si Si O O O O O O Si Si O Si O Si O O O O O Si Si O O O Si O O O Si O O Si O Si O O Si Si O O O O O Hf O O O Hf O O O O O O O O O Hf O Hf O O O O O O O Hf O O O O O Hf O Hf O O O Hf O Hf Hf Hf O O O Hf O Hf Hf O O O Hf Hf O Hf O Hf O O Hf O O O Hf O Hf Hf Hf O Hf O O Ba O O O Ba Ca Ba O O Ca Ba O Ba Ba O O", "tags": "1100001100011111010100011011000110001000100101011100010010010101011010002121112222112222121221221112211112122222121211112112212221221111121221111111111111111111", "positions_angstrom": [[0.402, 4.62, 11.54], [0.797, 1.161, 9.098], [7.84, 9.416, 5.5], [8.157, 5.403, 7.289], [1.144, 0.239, 5.746], [3.814, 4.537, 5.487], [6.706, 8.973, 10.264], [6.68, 0.947, 9.58], [5.002, 1.686, 6.022], [2.759, 5.348, 6.45], [5.724, 2.92, 5.276], [3.798, 1.397, 11.468], [4.365, 10.1, 9.598], [3.269, 0.075, 10.691], [8.279, 3.832, 11.703], [2.676, 3.648, 10.83], [7.448, 3.324, 8.797], [9.33, 4.882, 11.159], [1.737, 1.59, 7.868], [3.027, 9.408, 11.795], [8.158, 5.497, 5.661], [0.932, 2.723, 5.548], [3.029, 6.828, 5.868], [9.39, 4.995, 9.543], [9.606, 7.808, 11.437], [9.995, 9.21, 8.552], [9.792, 8.543, 9.983], [1.165, 3.212, 11.252], [6.322, 9.556, 6.066], [4.019, 7.942, 6.484], [8.679, 4.283, 8.339], [5.086, 5.744, 9.878], [8.484, 8.735, 12.211], [1.177, 5.092, 6.348], [6.14, 9.698, 7.684], [0.122, 8.522, 5.504], [4.452, 7.299, 17.24], [4.744, 5.787, 8.346], [5.435, 4.437, 5.731], [9.903, 0.354, 8.602], [4.14, 2.98, 11.239], [5.652, 0.36, 5.405], [0.051, 3.935, 6.126], [4.777, 3.795, 12.454], [9.838, 3.474, 7.521], [5.112, 3.02, 9.932], [8.956, 8.503, 7.54], [1.798, 0.279, 10.024], [5.788, 7.373, 16.19], [6.162, 2.351, 8.922], [4.578, 7.365, 7.92], [5.369, 8.294, 5.652], [9.338, 4.465, 5.172], [6.793, 8.743, 11.933], [8.583, 6.984, 5.261], [2.973, 9.179, 6.393], [0.356, 2.41, 10.052], [1.333, 9.26, 6.35], [5.412, 1.902, 7.567], [1.124, 2.33, 12.562], [9.041, 8.372, 5.918], [6.082, 7.38, 12.292], [1.845, 1.586, 6.249], [6.413, 10.121, 12.68], [5.596, 4.886, 7.293], [2.15, 9.506, 13.202], [5.965, 9.985, 9.269], [3.397, 1.702, 5.839], [6.558, 5.966, 16.156], [3.217, 5.222, 8.032], [0.969, 8.95, 7.907], [6.674, 5.241, 5.032], [6.045, 7.251, 23.085], [2.39, 8.047, 13.832], [10.001, 5.512, 23.459], [8.947, 5.642, 19.623], [0.891, 1.25, 14.215], [3.433, 0.043, 17.503], [1.943, 9.008, 23.506], [4.748, 9.0, 23.455], [2.262, 3.753, 21.682], [10.042, 3.764, 21.495], [3.944, 5.544, 19.778], [3.354, 2.048, 19.88], [1.944, 5.502, 23.5], [7.518, 0.254, 21.694], [6.044, 0.251, 23.082], [7.19, 9.004, 23.512], [7.447, 2.337, 18.282], [10.048, 0.255, 21.498], [0.254, -0.023, 15.884], [9.994, 2.015, 23.449], [2.267, 0.253, 21.691], [0.547, 1.144, 18.192], [4.798, 7.245, 21.497], [7.52, 7.258, 21.701], [1.536, 9.975, 17.377], [6.656, 6.983, 18.684], [8.729, 8.997, 19.912], [4.791, 3.75, 21.489], [1.938, 2.007, 23.501], [3.481, 8.904, 19.863], [4.318, 0.252, 19.3], [8.504, 0.204, 17.831], [4.628, 3.64, 19.174], [10.05, 7.269, 21.506], [5.694, 1.721, 18.967], [7.514, 3.759, 21.689], [3.382, 5.502, 21.972], [7.185, 2.004, 23.5], [8.632, 5.508, 21.985], [0.794, 3.756, 23.079], [-0.202, 7.155, 19.286], [4.797, 0.247, 21.494], [1.531, 8.171, 16.496], [4.747, 5.496, 23.451], [3.022, 7.297, 15.584], [9.318, 1.368, 14.291], [4.784, 7.363, 19.34], [9.415, 1.635, 16.269], [4.743, 2.003, 23.448], [0.62, 10.008, 13.051], [0.952, 5.902, 18.426], [0.8, 7.258, 23.089], [0.794, 0.257, 23.083], [3.636, 3.688, 17.575], [3.383, 9.004, 21.977], [7.19, 5.501, 23.51], [8.627, 2.008, 21.975], [4.904, 7.755, 14.88], [10.0, 9.016, 23.47], [3.378, 2.004, 21.971], [9.11, 3.396, 17.518], [6.514, 4.123, 18.313], [9.322, 5.652, 16.022], [8.142, 5.517, 17.605], [0.652, 9.129, 18.98], [6.04, 3.752, 23.077], [9.82, 0.202, 19.431], [8.636, 9.008, 21.989], [2.268, 7.256, 21.694], [7.528, 8.818, 18.274], [0.678, 2.606, 15.675], [7.281, 1.876, 16.318], [5.414, -0.002, 14.96], [0.496, 7.479, 12.08], [2.75, 0.187, 14.196], [5.809, 9.381, 19.061], [0.844, 3.518, 19.307], [6.413, 5.326, 11.595], [4.887, 4.025, 15.496], [8.746, 1.913, 19.862], [9.047, 7.518, 17.724], [0.799, 4.755, 16.306], [8.515, 1.142, 11.891], [8.768, 6.373, 11.484], [9.724, 8.025, 14.966], [2.841, 6.516, 11.653], [6.799, 8.652, 16.342], [2.679, 5.475, 15.188]]}, "run_times": ["melt and quench of 2 cells with the learned potential PET-MAD, 64 runs (160 atoms): 2,040 to 4,809 s each on 4 vCPUs (AMD EPYC, Intel Xeon).", "r²SCAN relaxation, 128 runs (160 atoms): 93 to 1,182 s each on 16 vCPUs (AMD EPYC, Intel Xeon).", "HSE06 single point, 4 runs (160 atoms): 399 to 710 s each on 16 vCPUs (AMD EPYC, Intel Xeon)."]}